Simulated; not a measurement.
{"formula": "Ba2Ti6O13", "space_group": "C2/m", "property": "vacancy", "of": {"defect": "O vacancy", "site": ["O", "4i", 0.13, 0, 0.6201], "charge": 0}, "method": {"name": "r²SCAN+U (U = 1.4 eV on Ti) supercell, relaxed in a fixed cell", "program": "dft"}, "notes": ["It is in an antiferromagnetic supercell of 126 atoms that repeats every 12.0 Å.", "With a U, the energy of elemental O has a shift that is fitted to measured formation enthalpies.", "In the compound the chemical potential of O is at most its element's, and wherever it is lower, the vacancy costs less by as much.", "Only the neutral defect was calculated, though in a crystal with a gap a charged one may cost less.", "An element's sites are numbered in the order in which the structure lists them.", "The remaining notes are on the crystal's structure and ground state.", "r²SCAN+U can choose the wrong magnetic order, or give one to a crystal that really has none.", "A U can give moments to a compound with one d electron that really has none, as it does the metal SrVO₃, and VO₂, whose ions really pair."], "values": {"formation_energy_with_its_atom_put_in_its_element_eV": 5.95, "element_as": "O₂'s fitted energy", "change_of_net_moment_muB": 2.0}, "structure": {"cell": {"a": 15.175, "b": 3.954, "c": 9.088, "beta": 98.41}, "sites": [["Ba", "4i", 0.4492, 0, 0.2246], ["Ti", "4i", 0.1207, 0, 0.0991], ["Ti", "4i", 0.1689, 0, 0.4435], ["Ti", "4i", 0.2471, 0, 0.7787], ["O", "2a", 0, 0, 0], ["O", "4i", 0.0709, 0, 0.301], ["O", "4i", 0.13, 0, 0.6201], ["O", "4i", 0.1696, 0, 0.9201], ["O", "4i", 0.2358, 0, 0.2461], ["O", "4i", 0.2996, 0, 0.57], ["O", "4i", 0.3754, 0, 0.8896]], "relaxed_in": "r²SCAN+U (U = 1.4 eV on Ti)", "starting_structure": "a calculated one from the Materials Project"}, "ground_state": {"method": "r²SCAN+U", "program": "dft", "energy_above_hull_meV_per_atom": 0, "magnetic_order": "antiferromagnetic"}, "notes_on_the_results": {"notes": ["Of the sites that DFT relaxed, the cheapest is O3.", "Relaxing moves the nearest atoms: 2 Ti by 0.08 Å outwards on average.", "The crystal's gap in r²SCAN+U is 0.79 eV, and the vacancy leaves no level deep in it, and no free electrons or holes. Its filled levels lie in the valence band or near it, so any electrons that it frees lie that low, which doesn't rule out a deep donor.", "Taken as a simple anion's, the vacancy frees two electrons. A U can hold them on single atoms, so relaxations were started with them on chosen atoms, and with none chosen. In the lowest, they go mainly to 1 Ti at 1.8 Å from the empty site. The moment within that atom's sphere is 0.7 μB, against 0.0 in the crystal. Of the three starts, two ended in that state. The start with none chosen ended with them partly on 1 Ti at 1.8 Å, 0.12 eV higher. Other placements may be lower.", "A learned potential (PET-OMat) gave DFT its first guesses, and found no other low minimum by pushing the atoms around this vacancy. Also relaxed: O2, 0.07 eV higher (its largest move is O's 0.15 Å); O6, 0.13 eV higher, or less, since a start of its electrons didn't finish (its largest move is O's 0.13 Å); O1, 0.14 eV higher (its largest move is O's 0.23 Å); O5, 0.19 eV higher; O7, 0.22 eV higher; O4 from a pushed guess, 0.27 eV higher; O4 from its first guess, 0.34 eV higher."]}, "run_times": {"this_property": ["The learned potential PET-OMat, relaxations of a supercell with a vacancy (125 atoms, 7 defect positions): 2.2 min on 16 vCPUs (AMD EPYC).", "r²SCAN+U relaxation in a fixed cell, 33 runs (8 k-points, spin-polarised): from 3.7 min (126 atoms, 5 steps) to 42 min (125 atoms, 16 steps) on 16 vCPUs, summing to 5.4 h.", "r²SCAN+U single point, 10 runs (spin-polarised): from 18 s (42 atoms, 24 k-points) to 9.7 min (125 atoms, 3×3×3 k-mesh) on 16 vCPUs (AMD EPYC), summing to 68 min.", "r²SCAN+U relaxation in a fixed cell, with its SCF unconverged (125 atoms, 8 k-points, spin-polarised): 44 min on 16 vCPUs (AMD EPYC).", "Together these used 117 vCPU-hours.", "Its runs, timed or not, include those on the perfect crystal, but not any shared ones behind its element's energy."]}}